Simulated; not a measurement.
{"step": "cyclo[C(CH3)(SiCl3)CHCHCHCH]* → cyclo[C(CH3)(SiCl2)CHCHCHCH]* + Cl*", "face": "ZrSi₂(021)", "about": "Part of a network of reactions for the thermal atomic layer deposition of ZrSi2 on itself. The slab was cut from the crystal at rev-vdW-DF2's lattice (a = 3.698, b = 14.789, c = 3.674 Å), and is 8.9 Å thick, with its lowest 56% of atoms held and Si outermost. In rev-vdW-DF2 it had the lowest surface energy, by only 2.8%, of 36 endings of 9 low-index faces that aren't polar, each in its smallest cell, at chemical potentials midway between those of the film's equilibria with its two neighbouring solids. In rev-vdW-DF2's tests of this slab with Cl, CO and an adatom, a finer k-mesh than the energies' moved an energy of adsorption by up to 0.02 eV (1.3%), a wider cell (where the site was the same) by 0.03 eV (2.3%), and more held layers by 0.10 eV (7.1%), where the percentages are of those energies' mean size. By rev-vdW-DF2's static energies this ending would take up more Si even at the film's Si-poor limit, so a lone fragment here binds to a face that would probably be partly covered.", "method": "Plane-wave PAW DFT in our DFT code. rev-vdW-DF2 made the structures and vibrations, from starts that learned potentials proposed, and r²SCAN+rVV10, optB88-vdW and RPBE are single points on those structures. optB88-vdW is close kin to rev-vdW-DF2, so their agreement shows little, and RPBE has no dispersion, so it binds large fragments too weakly. A star marks what is adsorbed. Each fragment is alone in its cell on a clean face, where a film that grows is crowded and rough. Energies are electronic, with no zero-point energy unless they say so. The slab is Zr30Si60, with its lowest 50 atoms held, in a cell of 1.53 nm² by 27.5 Å, with a dipole correction. Its k-mesh is 2×2 shifted for structures and 2×2 shifted for energies, which are extrapolated from a Gaussian smearing of 0.2 eV. Each energy had a search for lower electronic states. rev-vdW-DF2's also tested for a magnet, and the other methods have spin only where it found one. Wavenumbers are with the slab held still, so by the reduced mass the stretch of a bond to one of its atoms is too low, by up to about half where that atom is much the lighter. Reactants and products are each at their lowest found, and apart, from runs that aren't among those timed here. For a metal complex that any cycle doses, a whole silane, H2, O2, O3 and N2O, that is only among the forms in which it lands from the gas. Free molecules and solids were relaxed in rev-vdW-DF2 too, in cells and meshes of their own, and each method has one cutoff for them and the slab. Atoms count as bonded within 1.22 times the sum of their covalent radii plus 0.1 Å, and hollows of different stacking aren't told apart.", "search": "The learned potential PET-MAD began 18 scans and 40 guesses with the bonds half made, and refined the lowest, which it also tried at 24 other places. Another learned potential climbed from 32 copies of the lowest tops. DFT tried 2 of the lowest paths, and a lower one may exist. Moves between sites and conformers are taken to be faster than the step. One calculator jumped between all these structures, which is the likely cause of any warning on its trajectory's energy.", "known_errors": ["Against 15 barriers of small molecules on Ru, Rh, Ir and NiAl, derived from measurements (three are those of functionals that match molecular beams, one of them RPBE), the mean absolute error was 0.41 eV (46% of the mean size) in rev-vdW-DF2, 0.50 (55%) in r²SCAN+rVV10, 0.35 (39%) in optB88-vdW and 0.16 (18%) in RPBE. On average rev-vdW-DF2 put the 7 from the gas 0.56 eV (77%) too low, the 5 splittings on the surface 0.29 eV (31%) too low and the 3 recombinations 0.28 eV (22%) too high. In rev-vdW-DF2, 29 differences between them of over 0.2 eV (0.87 on average) were 58% off, and 86% had the right sign. So rev-vdW-DF2 missed our pass mark (0.2 eV and 25%, with differences under 50% off and 85% right in sign). RPBE met it. Trends between faces are barely tested. No measured case had a halogen, a precursor or a large ligand, or was on Mo or a silicide.", "A random 162 steps were searched again on PET-MAD alone, about three times as hard and from another seed. In rev-vdW-DF2 its top was over 0.1 eV lower (about 14% of a typical barrier) in 24, and that much higher in 11. Only 10 of the lower ones were converged saddles that lead to the products, and those were at most 0.5 eV lower.", "As a test of the program alone, VASP made r²SCAN+rVV10 single points on the same structures for 1099 steps of smaller fragments without spin. Its barriers differed from our DFT code's by a mean 0.004 eV (0.6% of their mean size), and by at most 0.03."], "outcome": "The top is a saddle that was converged on DFT's forces, with a negative curvature along its mode. DFT relaxations from its two sides gave the structures before and after it. Those could stop at 0.05 eV/Å, so either may be a shelf and no true minimum.", "top_above_the_reactants_eV": {"rev-vdW-DF2": 1.09, "r²SCAN+rVV10": 1.4, "optB88-vdW": 1.14, "RPBE": 1.44, "range": "0.35 eV, 28% of their mean size (0.31 eV without RPBE)"}, "top_above_the_free_molecule_eV": {"rev-vdW-DF2": -0.03, "r²SCAN+rVV10": 0.15, "optB88-vdW": -0.03, "RPBE": 1.81, "range": "1.84 eV, 364% of their mean size (0.18 eV without RPBE)", "signs": "too near zero to tell"}, "reaction_energy_eV": {"rev-vdW-DF2": -1.18, "r²SCAN+rVV10": -1.23, "optB88-vdW": -1.08, "RPBE": -0.69, "range": "0.54 eV, 52% of their mean size (0.15 eV without RPBE)", "signs": "agree"}, "rates": {"about": "By transition-state theory, at kT/h over the highest in free energy of the top and the two sides, with no tunnelling, diffusion or count of equivalent paths. Where two fragments meet, a constant is per site, and is to be multiplied by both coverages. The adsorbate's atoms vibrate harmonically on a rigid slab, with imaginary modes and those under 50 cm⁻¹ raised to that, which understates the entropy of what is loosely bound.", "°C": [200, 300, 400], "forward": {"rev-vdW-DF2_zero_point_change_to_the_top_eV": -0.05, "rev-vdW-DF2_prefactor_over_the_top_at_300_°C_per_s": "4.9e+12", "log10_rate_constant_per_s": {"rev-vdW-DF2": [1.6, 3.6, 5.0], "r²SCAN+rVV10": [-1.6, 0.9, 2.7], "optB88-vdW": [1.1, 3.2, 4.6], "RPBE": [-2.1, 0.5, 2.4], "range": [3.7, 3.1, 2.6], "range_without_RPBE": [3.2, 2.7, 2.3]}}, "backward": {"rev-vdW-DF2_zero_point_change_to_the_top_eV": -0.04, "rev-vdW-DF2_prefactor_over_the_top_at_300_°C_per_s": "8.0e+12", "log10_rate_constant_per_s": {"rev-vdW-DF2": [-10.9, -6.8, -3.8], "r²SCAN+rVV10": [-14.7, -9.9, -6.5], "optB88-vdW": [-10.3, -6.2, -3.4], "RPBE": [-9.4, -5.5, -2.7], "range": [5.3, 4.4, 3.8], "range_without_RPBE": [4.4, 3.7, 3.1]}}, "from_the_gas": {"about": "Of an ideal gas that is trapped at every collision, and then either leaves or takes this step, on 15 sites a nm².", "collisions_per_site_and_s_at_10_Pa": [5500.0, 5000.0, 4600.0], "log10_chance_per_collision": {"rev-vdW-DF2": [-5.5, -5.6, -5.6], "r²SCAN+rVV10": [-7.4, -7.2, -6.9], "optB88-vdW": [-5.5, -5.5, -5.5], "RPBE": [-25.1, -21.7, -19.3], "range": [19.6, 16.2, 13.8], "range_without_RPBE": [1.9, 1.7, 1.4]}}}, "in_rev-vdW-DF2": {"apart": {"cyclo[C(CH3)(SiCl3)CHCHCHCH]*": "C to 1 Si (×2)", "cyclo[C(CH3)(SiCl2)CHCHCHCH]*": "Si to 1 Si; Cl to 1 Zr; C to 1 Si; C to 1 Si and 1 Zr", "Cl*": "Cl to 1 Si and 1 Zr"}, "along_the_path": {"before": {"eV_against_the_top_on_the_structures_mesh": -1.06, "parting_Si6–Cl8_Å": 2.06, "bonded": "C to 1 Si (×2)"}, "top": {"eV_against_the_top_on_the_structures_mesh": 0.0, "parting_Si6–Cl8_Å": 2.72, "bonded": "Cl to 1 Si and 1 Zr; C to 1 Si and 1 Zr; H to 1 Zr (×2); C to 1 Si"}, "after": {"eV_against_the_top_on_the_structures_mesh": -0.61, "parting_Si6–Cl8_Å": 3.98, "bonded": "Si to 1 Zr; Cl to 1 Si and 1 Zr; C to 1 Si and 1 Zr; H to 1 Zr (×2); C to 1 Si"}}, "at_the_top": {"bonds_to_the_slab_Å": {"Cl8–Si(s)": [2.48], "Cl8–Zr(s)": [2.75], "C10–Si(s)": [1.97], "C10–Zr(s)": [2.87], "H11–Zr(s)": [2.23], "C12–Si(s)": [2.03], "H13–Zr(s)": [2.32]}, "own_bonds_Å": {"C1–C5": 1.54, "C5–Si6": 1.96, "Si6–Cl7": 2.1, "Si6–Cl8": 2.72, "Si6–Cl9": 2.08, "C5–C10": 1.57, "C10–C12": 1.6, "C12–C14": 1.5, "C5–C16": 1.5, "C14–C16": 1.34}, "bader_charge_e": -1.78, "bader_charges_e": {"C1": 0.0, "C5": -0.54, "Si6": 2.04, "Cl7": -0.73, "Cl8": -0.61, "Cl9": -0.72, "C10": -0.6, "C12": -0.53, "C14": -0.03, "C16": -0.03}, "work_function_eV": {"clean": 4.93, "with_it": 4.81}, "d_band_centre_of_the_bonded_atoms_when_clean_eV": 1.31, "largest_move_of_a_slab_atom_Å": 0.27, "wavenumbers_cm-1": "138i 31 41 54 74 85 109 129 147 168 181 193 229 252 271 284 355 381 400 479 520 566 600 698 740 752 823 837 913 929 983 1039 1049 1068 1099 1124 1143 1213 1294 1308 1352 1420 1431 1571 2504 2509 2913 2975 3008 3083 3104", "structure_Å": "C1 0.00 0.00 2.46; H2 -0.36 0.01 3.50; H3 -0.71 0.60 1.86; H4 -0.03 -1.04 2.10; C5 1.44 0.53 2.38; Si6 1.42 2.40 2.97; Cl7 3.42 2.95 3.29; Cl8 -0.50 3.39 1.32; Cl9 0.48 2.48 4.83; C10 2.12 0.51 0.96; H11 2.68 1.49 0.90; C12 3.32 -0.54 1.05; H13 4.26 0.08 0.95; C14 3.29 -0.97 2.48; H15 4.00 -1.69 2.88; C16 2.34 -0.35 3.20; H17 2.16 -0.51 4.26; Zr(s) -0.14 4.81 -1.00; Si(s) -2.01 2.79 -0.56; Zr(s) 2.63 2.39 -1.14; Si(s) 0.89 0.23 -0.56; Si(s) 3.34 -1.95 -0.41; Zr(s) 5.34 -0.03 -1.11"}}, "notes": ["cyclo[C(CH3)(SiCl3)CHCHCHCH]* is taken as it lands from the gas, with no full bond from its Si to the slab. A form with one may be much lower, and may be the one in which it lands on another face.", "Whatever has over nine atoms other than H is in a wider cell than the rest. Each energy is taken against its own cell's clean slab.", "In RPBE the reactant lies above the free molecule at this structure, so that method's rates here mean little."], "run_times": ["a search for a fragment's poses with the learned potential PET-MAD (107 atoms): 1,268 s on 16 vCPUs (Intel Xeon).", "a search for a step's saddles with the learned potential PET-MAD (107 atoms): 1,631 s on 16 vCPUs (AMD EPYC).", "rev-vdW-DF2 search for a saddle and its ends in our DFT code, with the learned potential PET-MAD choosing the steps (107 atoms): 744 s on 16 vCPUs (AMD EPYC).", "rev-vdW-DF2 relaxation of a slab in our DFT code (90 atoms): 52 s on 16 vCPUs (AMD EPYC).", "rev-vdW-DF2 single point on a slab in our DFT code, with a search for lower electronic states, 3 runs (90 to 107 atoms): 38 to 512 s each on 16 vCPUs (AMD EPYC, Intel Xeon).", "r²SCAN+rVV10 single point on a slab in our DFT code, with a search for lower electronic states, 2 runs (90 to 107 atoms): 129 to 241 s each on 16 vCPUs (AMD EPYC, Intel Xeon).", "optB88-vdW single point on a slab in our DFT code, with a search for lower electronic states, 2 runs (90 to 107 atoms): 42 to 61 s each on 16 vCPUs (Intel Xeon).", "RPBE single point on a slab in our DFT code, with a search for lower electronic states, 2 runs (90 to 107 atoms): 36 to 39 s each on 16 vCPUs (AMD EPYC, Intel Xeon).", "searches for saddles and their ends with a learned potential, and not DFT (107 atoms): 29 s on one shared H100.", "rev-vdW-DF2 force constants of an adsorbate by finite differences in our DFT code, 3 runs (107 atoms): 454 to 989 s each on 16 vCPUs (AMD EPYC, Intel Xeon)."]}